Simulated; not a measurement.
{"formula": "Au4Zn5Al", "space_group": "C2/m", "property": "electric field gradients and quadrupole couplings", "method": {"name": "r²SCAN", "program": "dft", "known_error": "These runs use's own PAW data, which differ from the ground state's."}, "notes": ["The gradients are for atoms at rest. Vzz is the tensor's principal value of largest size. A coupling is the size of eQVzz/h, for the isotope's tabulated quadrupole moment Q (Stone, IAEA, INDC(NDS)-0833, 2021). A site's number counts its element's sites in the structure's order.", "Spin–orbit coupling is left out, which can move the gradients at and beside Au. In our tests it moved some heavy elements' by next to nothing, and Bi's in Bi₂Se₃ by over half."], "caution": "Some of these results are doubtful; see the notes after them.", "structure": {"cell": {"a": 14.711, "b": 4.147, "c": 5.558, "beta": 113.78}, "sites": [["Au", "4i", 0.1935, 0, 0.7983], ["Au", "4i", 0.4085, 0, 0.6292], ["Zn", "2a", 0, 0, 0], ["Zn", "4i", 0.2052, 0, 0.3105], ["Zn", "4i", 0.3958, 0, 0.0937], ["Al", "2c", 0, 0, 0.5]], "relaxed_in": "r²SCAN", "starting_structure": "a calculated one from the Alexandria database"}, "values": {"sites": {"Au1": {"Vzz_1e21_V_per_m2": 4.65, "asymmetry": 0.15, "Vzz_axis": "at 44° to its shortest bond (to Al)", "isotope": "197Au", "quadrupole_coupling_size_MHz": 61.4, "highest_NQR_line_MHz": 30.8}, "Au2": {"Vzz_1e21_V_per_m2": 6.12, "asymmetry": 0.11, "Vzz_axis": "at 17° to its shortest bond (to Zn)", "isotope": "197Au", "quadrupole_coupling_size_MHz": 80.9, "highest_NQR_line_MHz": 40.6}, "Zn1": {"Vzz_1e21_V_per_m2": 2.71, "asymmetry": 0.19, "isotope": "67Zn", "quadrupole_coupling_size_MHz": 8.0, "highest_NQR_line_MHz": 2.38}, "Zn2": {"Vzz_1e21_V_per_m2": 1.14, "asymmetry": 0.28, "isotope": "67Zn", "quadrupole_coupling_size_MHz": 3.37, "highest_NQR_line_MHz": 0.995}, "Zn3": {"Vzz_1e21_V_per_m2": -0.93, "asymmetry": 0.89, "isotope": "67Zn", "quadrupole_coupling_size_MHz": 2.73, "highest_NQR_line_MHz": 0.737}, "Al": {"Vzz_1e21_V_per_m2": 0.88, "asymmetry": 0.73, "isotope": "27Al", "quadrupole_coupling_size_MHz": 3.13, "highest_NQR_line_MHz": 0.866}}}, "ground_state": {"method": "r²SCAN", "program": "dft", "energy_above_hull_meV_per_atom": 72, "magnetic_order": "none"}, "notes_on_the_results": {"notes": ["By Löwdin's projections in the DFT code, Au1's d orbitals hold 9.75 electrons, and dxy + dx²−y² − (dxz + dyz)/2 − dz² is +0.01, with z along the axis of Vzz; Au2's d orbitals hold 9.72 electrons, and dxy + dx²−y² − (dxz + dyz)/2 − dz² is 0.00, with z along the axis of Vzz. These counts move charge from anions to cations, so they compare only between sites with like neighbours, and to about 0.03 electron. A positive imbalance makes Vzz more positive, but uneven p orbitals, which aren't counted, often outweigh it.", "The gradient at Au1 and Au2 is less sure than the known error says. Those of linear gold(I) were 11 to 38% too small, and those of square-planar gold(III) up to 1.9 mm/s off, most of all where the measured one is near zero.", "At Zn1, Zn2, Zn3 and Al, a coarser mesh of k-points may change the gradient by up to a quarter, or by 0.04 × 10²¹ V/m² where it is small.", "Where the asymmetry is near 1, Vzz's sign and axis say little."]}, "run_times": {"this_property": ["r²SCAN single point with electric field gradients (10 atoms, 2,560 k-points): 34 s on 16 vCPUs (Intel Xeon).", "r²SCAN single point with electric field gradients on a coarser k-mesh as a check (10 atoms, 1,296 k-points): 59 s on 4 vCPUs (Intel Xeon).", "r²SCAN single point (10 atoms, 576 k-points): 16 s on 16 vCPUs (AMD EPYC).", "Together these used 17 vCPU-minutes."]}}